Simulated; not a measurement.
{"formula": "Tl3Tm3NpS8", "space_group": "R-3m", "property": "relaxed structure and formation energy", "method": {"name": "r²SCAN+rVV10", "program": "our DFT code", "known_error": "On compounds of Pa to Cm in our tests, with or without rVV10, it missed over 50 measured formation enthalpies by 0.07 to 0.08 eV per atom and 147 volumes by 2.2% on average."}, "notes": ["A learned potential took the relaxation's first steps, and DFT finished it. No distortion of lower symmetry was looked for, except any that an order of spins or orbitals brings, so the crystal may be unstable against one.", "The values with spin–orbit coupling rest on a further run, with no atom moved and the spins started along c. All the others leave it out. With Pa to Cm we haven't tested the coupling's effect on the formation energy against measurement, and it can differ much between functionals and between programs.", "The hull is built from a list of measured and predicted phases of these elements, in the same method. Most of those were relaxed by a learned potential and then loosely by DFT, which in a few left the potential's cell as it was.", "A label such as S1 counts that element's sites, in the structure's order.", "Our list of phases has no other structure of this formula, so none was compared.", "Tm is calculated as trivalent, with its 4f electrons held in the core, so their moment and levels are left out. Its PAW file is pslibrary's, regenerated with an added f projector that was set by agreement with VASP.", "Holding 4f in the core leaves false steps in formation energy from one lanthanide to the next. The energy above the hull mostly cancels these steps. A frozen 4f shell overstates the lanthanides' contraction. In our r²SCAN tests against measured cells, insulators' volumes were typically 2% too large with Pr or Nd and 1 to 2% too small with Dy to Tm, against 0.5% too large with Y, La or Lu. Tm's empty 4f level may really lie below the conduction band, and narrow the gap.", "A partly filled 5f shell has several states in r²SCAN, and a calculation can end in one that is up to 0.1 eV per atom above the lowest, with another gap and another ranking of the magnetic orders.", "The moments on neptunium are the spins alone, without the orbital moment, which opposes the spin and is usually as large or larger. The real moments on neptunium, and their order, may be quite different, or they may vanish.", "Neptunium has no stable isotope, so this crystal is radioactive.", "In our tests on compounds of Th, Pa and U, spin–orbit coupling's change in the formation energy was up to 0.08 eV per atom more positive in VASP than in our DFT code.", "With spin–orbit coupling a gap in r²SCAN+rVV10 is usually too narrow, so it needn't be nearer the real one than the gap without.", "Its values with spin–orbit coupling are our DFT code's without it, plus the changes that VASP finds in r²SCAN, since our DFT code can't add it with our PAW files that hold 4f electrons in the core.", "r²SCAN+rVV10 can choose the wrong magnetic order, or give one to a crystal that really has none."], "structure": {"cell": {"a": 7.857, "c": 22.444}, "sites": [["Tl", "9d", 0.5, 0, 0.5], ["Tm", "9e", 0.5, 0, 0], ["Np", "3a", 0, 0, 0], ["S", "6c", 0, 0, 0.2683], ["S", "18h", 0.1665, 0.8335, 0.0653]], "relaxed_in": "r²SCAN+rVV10", "before_relaxation": {"source": "a calculated one from the Alexandria database", "space_group": "R-3m", "cell": {"a": 7.935, "c": 22.748}, "sites": [["Tl", "9d", 0.5, 0, 0.5], ["Tm", "9e", 0.5, 0, 0], ["Np", "3a", 0, 0, 0], ["S", "6c", 0, 0, 0.2687], ["S", "18h", 0.1656, 0.8344, 0.0641]]}}, "values": {"formation_energy_eV_per_atom": -1.745, "energy_above_hull_meV_per_atom": 20, "band_gap_eV": 1.07, "gap_is_direct": false, "least_direct_gap_eV": 1.22, "density_g_per_cm3": 6.7, "volume_Å3_per_atom": 26.66, "magnetic_order_without_4f_moments": "antiferromagnetic", "kind_of_order_is_decided_in_this_method": true, "net_moment_without_4f_moments_μB_per_formula_unit": 0.0, "formation_energy_with_spin_orbit_eV_per_atom": -1.706, "band_gap_with_spin_orbit_eV": 0.92, "dimensions_of_bonding": 3, "is_polar": false, "nearest_neighbours_Å": {"Np–S": 2.7, "Tm–S": 2.7, "Tl–S": 3.21}, "neighbours": {"Tl": "6 S (4 at 3.21 and 2 at 3.22 Å) [TlS₆ octahedron, angles 75 to 105°]", "Tm": "6 S at 2.70 Å [TmS₆ octahedron, angles 87 to 93°]", "Np": "6 S at 2.70 Å [NpS₆ octahedron, angles 87 to 93°]", "S1": "3 Tm at 2.70 Å and 3 Tl at 3.22 Å", "S2": "1 Np at 2.70 Å, 2 Tm at 2.70 Å and 2 Tl at 3.21 Å"}, "shortest_distances_of_other_pairs_Å": {"Tl–Tl": 3.93, "Tm–Tm": 3.93, "Tm–Np": 3.93}, "lowest_mixture_of_other_formulas": [{"formula": "TlTmS2", "space_group": "R-3m", "share_of_atoms": 0.8, "formation_energy_eV_per_atom": -1.743, "structure_is_from": "the Materials Project"}, {"formula": "Np3S5", "space_group": "Pnma", "share_of_atoms": 0.133, "formation_energy_eV_per_atom": -2.07, "structure_is_from": "the Materials Project"}, {"formula": "NpS3", "space_group": "P2_1/m", "share_of_atoms": 0.067, "formation_energy_eV_per_atom": -1.421, "structure_is_by_analogy": true}], "energy_above_that_mixture_meV_per_atom": 20}, "notes_on_the_results": {"notes": ["Through its 6 S, Tl shares edges with 4 Tl, 4 Tm and 2 Np, and corners with 6 Tm. Through its 6 S, Tm shares edges with 4 Tl, 4 Tm and 2 Np, and corners with 6 Tl. Through its 6 S, Np shares edges with 6 Tl and 6 Tm.", "The formation energy is relative to hcp Tl, hcp Tm (taken without spin, though weak 5d moments would lower that metal by about 25 meV per atom in r²SCAN with 4f frozen), α-Np and orthorhombic S₈.", "Its gap is called direct or indirect in the zone of the magnetic cell, which is twice as large as the crystal's primitive cell and folds its bands. r²SCAN puts the filled 5f levels of neptunium too high and the empty ones too low, so the real gap may be much wider than r²SCAN's.", "In VASP's r²SCAN, the gap with spin–orbit coupling is 0.97 eV, against 1.12 eV without it. Its band edges weren't searched for again with spin–orbit coupling, so its gap with that may be too wide."]}, "run_times": {"relaxation_and_ground_state": ["The learned potential PET-OMat, first guess at the structure, which DFT may not use (15 atoms): 7 s on 4 vCPUs (AMD EPYC).", "Our DFT code, r²SCAN+rVV10 single point, 3 runs (15 atoms): from 36 s (108 k-points, light settings) to 99 s (25 k-points, spin-polarised) on 4 vCPUs (Intel Xeon), summing to 3.1 min.", "Our DFT code, r²SCAN+rVV10 single point, 9 runs (spin-polarised): from 28 s (15 atoms, 128 k-points, light settings) to 11 min (15 atoms, 105 k-points) on 16 vCPUs (Intel Xeon), summing to 21 min.", "Our DFT code, r²SCAN+rVV10 relaxation, 5 runs (spin-polarised): from 94 s (15 atoms, 245 k-points, 2 steps) to 6.1 min (15 atoms, 48 k-points, 8 steps) on 16 vCPUs (Intel Xeon), summing to 21 min.", "Our DFT code, r²SCAN+rVV10 single point with band energies, 2 runs (30 atoms, 64 k-points, spin-polarised): 61 s (bands at 27 k-points) and 4.4 min (bands at 50 k-points) on 16 vCPUs."]}}